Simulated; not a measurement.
{"formula": "Zn2Fe7O12", "space_group": "I4_1/amd", "property": "refractive index and optical absorption", "method": {"name": "r²SCAN+U by independent particles, moved to HSE06's gap, without excitons, local fields, phonons or spin–orbit coupling", "program": "dft", "known_error": "We have no test on magnets, and in our tests on 54 other crystals with direct gaps over 1.2 eV, it missed the refractive index measured below the gap by 3% on average."}, "notes": ["Those differ slightly, which adds to the error of any difference between the runs, and can by itself fail a check.", "In a magnet one shift for all transitions is crude, and those within an ion's own shell, which colour many such crystals, are missing.", "HSE06 can hold up moments and open a false gap in a compound that is really a metal, as many with one d electron or a mixed valence are.", "The onsets share the error of HSE06's gap. In our tests on 44 magnetic insulators of 3d metals, HSE06 missed the measured gap, mostly an edge of absorption, by 0.7 eV on average, and was usually too wide.", "The remaining notes are on the crystal's structure and ground state.", "In our tests on oxides, the gap in r²SCAN with a U missed measured ones by 0.5 eV on average, and was about as often too wide as too narrow.", "r²SCAN+U can choose the wrong magnetic order, or give one to a crystal that really has none."], "values": {"refractive_index_at_long_wavelengths": 2.19, "electronic_permittivity": 4.81, "refractive_index_at_589_nm": 2.32, "birefringence_at_long_wavelengths": 0.002, "birefringence_at_589_nm": 0.001, "abbe_number": null, "onset_of_direct_absorption_at_1_per_μm_eV": 2.84, "onset_above_band_gap_eV": 2.12, "onset_of_direct_absorption_at_10_per_μm_eV": 3.3, "direct_absorption_at_589_nm_per_μm": 0, "efficiency_of_an_ideal_solar_cell_0.5_μm_thick_by_direct_absorption_percent": 1.4}, "structure": {"origin_choice": 2, "cell": {"a": 5.968, "c": 25.561}, "sites": [["Zn", "8e", 0, 0.25, 0.2082], ["Fe", "4a", 0, 0.75, 0.125], ["Fe", "8c", 0, 0, 0], ["Fe", "16h", 0, 0.0003, 0.333], ["O", "16h", 0, 0.0184, 0.4129], ["O", "16h", 0, 0.0183, 0.7467], ["O", "16h", 0, 0.0199, 0.079]], "relaxed_in": "r²SCAN+U (U = 2.5 eV on Fe)", "starting_structure": "a calculated one from the Materials Project"}, "ground_state": {"method": "r²SCAN+U", "program": "dft", "energy_above_hull_meV_per_atom": 6, "magnetic_order": "ferrimagnetic"}, "notes_on_the_results": {"notes": ["Every transition is moved up by 0.61 eV, which makes the least direct gap 2.44 eV, as in HSE06. The band gap in HSE06 is 0.72 eV, and without a phonon or the flip of a spin nothing is absorbed between the two.", "The transition across r²SCAN+U's least direct gap, at Γ, is weak: its Kane energy 2|p|²/m is 0.07 eV, as a mean over polarisations (0.00 across c and 0.20 along c). The first transition at that point whose mean Kane energy is 1 eV or more lies 0.79 eV higher.", "Direct absorption that is under 1 per μm, but can still matter in a thick piece, begins at the least direct gap of 2.44 eV.", "The polarisations' onsets lie close together: their spread, from where one reaches 1 per μm to where all do, is 0.02 eV.", "Up to 9 eV, the mean ε₂, smoothed by 0.1 eV, has peaks of 4.4 at 4.3 eV, 5.8 at 5.2 eV and 6.3 at 6.2 eV.", "The mean index rises by 0.1300 from 656 to 486 nm, for an Abbe number of 10.1, which doesn't count, since the crystal absorbs at or near those wavelengths.", "Sunlight (AM1.5G) offers 59.4 mA/cm² above the band gap of 0.72 eV, of which a film 500 nm thick on a mirror, with no reflection at its front, absorbs 3.9 by direct transitions. With only the radiative loss of a perfect absorber with that gap, a film's efficiency would be 1.4%."]}, "run_times": {"this_property": ["HSE06 single point with band energies (42 atoms, 25 k-points, bands at 4 k-points, spin-polarised): 2.0 min on 32 vCPUs (AMD EPYC).", "PBEsol+U single point, 2 runs (42 atoms, 9 k-points, spin-polarised): 12 to 34 s each on 4 vCPUs.", "PBEsol+U search for the lowest filling of the orbitals (42 atoms, 9 k-points, spin-polarised, light settings): 3.4 min on 4 vCPUs (Intel Xeon 6975P-C).", "HSE06 single point with band energies (42 atoms, 25 k-points, bands at 4 k-points, spin-polarised): 8.0 min on 32 vCPUs (AMD EPYC).", "r²SCAN+U single point with independent-particle optics (42 atoms, 100 k-points, 50-point k-mesh for the optics, 411 bands, k·p interpolation between the k-points, spin-polarised): 2.6 min on 16 vCPUs (AMD EPYC).", "r²SCAN+U single point with independent-particle optics (42 atoms, 100 k-points, 1 k-point for the optics, 126 empty bands, spin-polarised): 1.7 min on 16 vCPUs (AMD EPYC).", "Together these used 6.8 vCPU-hours."]}}